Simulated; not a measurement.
{"formula": "Ta6NiSn2", "space_group": "P-62m", "property": "plasma frequency and Fermi velocity", "method": {"name": "r²SCAN", "program": "The DFT code and BoltzTraP2 26.3.1", "known_error": "In our tests on 28 metals, its plasma frequencies missed the measured ones by 13% in the median and were mostly too high, most of all in the magnets Fe and FeSn, at 1.7 and 2.6 times the measured."}, "notes": ["BoltzTraP2 interpolated the bands from 120 irreducible k-points. The sums over the Fermi surface are at 300 K, without spin–orbit coupling. The plasma frequency is Drude's, unscreened. All electrons are taken to have one mean free path λ, which isn't calculated. Correlations that make electrons heavier are left out."], "values": {"plasma_frequency_eV": 2.5, "rms_fermi_velocity_1e5_m_per_s": 3.0, "resistivity_times_mean_free_path_1e-16_ohm_m2": 24.8, "lowest_plasma_frequency_eV": 1.96, "highest_plasma_frequency_eV": 3.33, "resistivity_times_mean_free_path_along_best_axis_1e-16_ohm_m2": 13.6, "resistivity_times_mean_free_path_along_worst_axis_1e-16_ohm_m2": 42.1}, "structure": {"cell": {"a": 7.345, "c": 3.475}, "sites": [["Ta", "3f", 0.3818, 0, 0], ["Ta", "3g", 0.7588, 0, 0.5], ["Ni", "1a", 0, 0, 0], ["Sn", "2d", "1/3", "2/3", 0.5]], "relaxed_in": "r²SCAN", "starting_structure": "a calculated one from the Alexandria database"}, "ground_state": {"method": "r²SCAN", "program": "dft", "energy_above_hull_meV_per_atom": 95, "magnetic_order": "none"}, "notes_on_the_results": {"notes": ["The plasma frequency is 1.96 eV in the ab plane and 3.33 along c, with a root mean square of 2.50. On their own k-mesh, these sums have 0.48 states per eV and atom at the Fermi level.", "The resistivity times λ is 42.1 × 10⁻¹⁶ Ω m² in the ab plane and 13.6 along c, with a harmonic mean of 24.8."]}, "run_times": {"this_property": ["r²SCAN single point with band energies, 2 runs (9 atoms, 297 k-points): 12 s (bands at 56 k-points) and 18 s (bands at 120 k-points) on 4 vCPUs (AMD EPYC).", "r²SCAN single point with band energies (9 atoms, 297 k-points, bands at 320 k-points): 33 s on 16 vCPUs (Intel Xeon).", "BoltzTraP2, band interpolation and Boltzmann transport, 2 runs (9 atoms, 8 bands): 3 s (56 irreducible k-points) and 3 s (120 irreducible k-points) on 4 vCPUs (AMD EPYC).", "Together these used 11 vCPU-minutes."]}}